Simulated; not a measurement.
{"formula": "Li3TlTiS4", "space_group": "P-43m", "property": "point defect", "of": {"defect": "F on S's site"}, "method": {"name": "HSE06 supercell at one k-point, with the atoms held where r²SCAN+rVV10 left them after a search in PBEsol, and corrected for its size", "program": "VASP 6.6.1, with our DFT code for the band gap and the permittivities, and pydefect 0.10.1 for the correction"}, "notes": ["Charges from +1 to −1 were calculated, in a supercell of 54 atoms whose images lie 10.5 Å apart. There, at one mean-value k-point, away from Γ, VASP relaxed 14 defect structures with PBEsol, and then, with r²SCAN+rVV10, the best at each charge that the defect held. A relaxation stops, often at its first step in the second functional, once it is predicted to gain under 4 meV more in the first or 8 meV in the second, and that gain is counted. One that runs out of steps may have up to 50 meV left. The size correction (after Kumagai and Oba) uses a static permittivity of 7.6.", "Only the nearest neighbours are listed, so longer bonds may be left out.", "In such a compound of Tl, HSE06's gap may be too wide as well as too narrow, and the levels' depths err with it.", "The remaining notes are on the crystal's structure and ground state.", "The gap in r²SCAN+rVV10 is typically 20 to 30% too narrow, by our tests."], "values": {"host_band_gap_eV": 3.6, "stable_charges": [1, 0], "transition_levels": [{"charges": "+1/0", "above_valence_band_eV": 2.53, "below_conduction_band_eV": 1.07}]}, "structure": {"cell": {"a": 6.075}, "sites": [["Li", "3c", 0, 0.5, 0.5], ["Tl", "1a", 0, 0, 0], ["Ti", "1b", 0.5, 0.5, 0.5], ["S", "4e", 0.2869, 0.2869, 0.2869]], "relaxed_in": "r²SCAN+rVV10", "starting_structure": "a calculated one, made by putting other elements into a structure from the Materials Project or the Crystallography Open Database and relaxing it with the learned potential PET-OMat"}, "ground_state": {"method": "r²SCAN+rVV10", "program": "our DFT code", "energy_above_hull_meV_per_atom": 75, "magnetic_order": "none"}, "notes_on_the_results": {"notes": ["VASP then ran HSE06 on three of the defect's structures and on the perfect cell, with the atoms held. Those are the states that were stable in r²SCAN or might become so, and the hybrid hasn't tested any other charge. The valence-band top is the perfect cell's highest level, moved by r²SCAN's step from its k-point to the true top, and the gap of 3.6 eV is HSE06's by our DFT code. These values leave out spin–orbit coupling, which narrows the ground state's gap by 0.07 eV.", "As the Fermi level rises through the gap, the defect's charge goes from +1 to 0. (+1/0) lies 2.53 eV above the valence-band top and 1.07 eV below the conduction-band bottom. No negative state was found to be stable in the gap (though the crossing (0/−1) lies only 0.36 eV inside the conduction band).", "Counting from the valence-band top, the study from r²SCAN+rVV10's energies, in the same gap, has (+1/0) at 2.66 eV; (0/−1) at 3.48 eV.", "At a charge of +1, it has 1 Ti at 1.86 Å and 2 Li at 2.50 to 2.65 Å, where S had 1 Ti at 2.24 Å and 3 Li at 2.53 Å (of which 1 Li is now 3.15 Å away), and lies 0.4 Å off the site. At a charge of 0, with one unpaired electron and 96% of the atoms' spin on one Ti, it has 1 Ti at 1.93 Å and 2 Li at 2.03 to 2.45 Å, where S had 1 Ti at 2.24 Å and 3 Li at 2.53 Å (of which 1 Li is now 3.74 Å away), and lies 0.8 Å off the site.", "At a charge of −1 the extra electrons spread widely from each of the search's usual starting structures that settled in PBEsol, whose conduction band lies too low. So four distorted starting structures were relaxed again at a k-point where that band lies 0.16 eV higher. The lowest structure that kept those electrons localised was relaxed in r²SCAN+rVV10 at the usual k-point, and kept them there too."], "on_the_method": {"known_error": "Twenty donors' levels were 0.13 eV from measured ones on average, but the eight deeper than 0.1 eV were 0.3 off and the worst 1.2."}}, "run_times": {"this_property": ["Our DFT code, r²SCAN single point, 2 runs (9 atoms): 7 s (256 k-points) and 8 s (54 k-points) on 4 vCPUs (AMD EPYC).", "Our DFT code, r²SCAN single point with band energies, 3 runs (9 atoms): from 8 s (54 k-points, bands at 19 k-points) to 8 s (5×5×5 k-mesh, bands at 4 k-points) on 4 vCPUs, summing to 24 s.", "Our DFT code, HSE06 single point with band energies, 2 runs (9 atoms, 54 k-points): 23 s (bands at 2 k-points) and 30 s (bands at 1 k-point) on 16 vCPUs (Intel Xeon).", "Our DFT code, r²SCAN DFPT Γ-point phonons, permittivity and Born charges with their ground state (9 atoms, 5×5×5 k-mesh, further k-points of its own for the field's response): 20 s on 16 vCPUs (Intel Xeon).", "pydefect, finite-size charge corrections, 16 runs: 1 to 3 s each on 4 vCPUs (AMD EPYC), summing to 36 s.", "Its runs, timed or not, include those on the perfect crystal, and the semilocal search for the defect's structures."]}}